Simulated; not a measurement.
{"formula": "Sn2TeS3", "space_group": "C2/m", "property": "refractive index and optical absorption", "method": {"name": "r²SCAN+rVV10 by independent particles, moved to HSE06's gap, without excitons, local fields, phonons or spin–orbit coupling", "program": "dft", "known_error": "In our tests on 54 crystals with direct gaps over 1.2 eV, it missed the refractive index measured below the gap by 3% on average, while Abbe numbers were about a quarter too high, and absorption near the edge was often only half the measured."}, "notes": ["Local fields would lower the index and the absorption most for light polarised perpendicular to its layers. In our tests on four layered semiconductors, that index less the one within the layers was 0.2 to 0.6 too high, so a large birefringence may be half the real one, and a small one many times too small or of the wrong sign. If p, d or f levels of Te form a band edge, spin–orbit coupling mixes them, which can brighten a weak or forbidden transition, though not one that parity forbids, and can shrink the spread between polarisations.", "The onsets share the error of HSE06's gap. In our tests on 150 semiconductors to which it gave 1 to 4 eV, HSE06 missed the measured gap by 0.3 eV on average, and was up to about 1 eV too narrow in ionic ones.", "Coordinates of k are in the reciprocal axes of the conventional cell.", "The remaining notes are on the crystal's structure and ground state.", "Without spin–orbit coupling, a narrow gap in r²SCAN+rVV10 of a compound of Sb, Te, Hg or Tl can be too wide as well as too narrow."], "caution": "Some of these results are doubtful; see the notes after them.", "values": {"refractive_index_at_long_wavelengths": 3.0, "electronic_permittivity": 9.01, "refractive_index_at_589_nm": 3.41, "refractive_index_at_589_nm_by_polarisation": {"along b": 3.32, "at 62° from c": 3.34, "at 18° from a": 3.55}, "birefringence_at_long_wavelengths": 0.07, "birefringence_at_589_nm": 0.227, "abbe_number": null, "onset_of_direct_absorption_at_1_per_μm_eV": 1.32, "onset_above_band_gap_eV": 0.26, "onset_of_direct_absorption_at_10_per_μm_eV": 2.24, "direct_absorption_at_589_nm_per_μm": 7.8, "efficiency_of_an_ideal_solar_cell_0.5_μm_thick_by_direct_absorption_percent": 24.6}, "structure": {"cell": {"a": 12.514, "b": 7.539, "c": 9.026, "beta": 133.59}, "sites": [["Sn", "4g", 0, 0.2456, 0], ["Sn", "4i", 0.2509, 0, 0.4963], ["Te", "4i", 0.4339, 0, 0.1658], ["S", "4i", 0.0287, 0, 0.8306], ["S", "8j", 0.2196, 0.2469, 0.6673]], "relaxed_in": "r²SCAN+rVV10", "starting_structure": "a calculated one from the Open Quantum Materials Database"}, "ground_state": {"method": "r²SCAN+rVV10", "program": "dft", "energy_above_hull_meV_per_atom": 40, "magnetic_order": "none"}, "notes_on_the_results": {"notes": ["Every transition is moved up by 0.39 eV, which makes the least direct gap 1.22 eV, as in HSE06. The band gap in HSE06 is 1.06 eV, and without phonons nothing is absorbed between the two.", "The transition across r²SCAN+rVV10's least direct gap, at a point near k = (0.42, 0, −0.26), is weak: its Kane energy 2|p|²/m is 0.26 eV, as a mean over polarisations. The first transition at that point whose mean Kane energy is 1 eV or more lies 1.15 eV higher.", "Some polarisation reaches 1 per μm at 1.23 eV, and at 1.43 eV all of them do, a spread of 0.20 eV. The first polarisation lies at 5° from c and the last at 4° from b, 90° apart.", "Up to 8 eV, the mean ε₂, smoothed by 0.1 eV, has peaks of 6.6 at 2.9 eV and 13 at 5.9 eV.", "Light of 589 nm lies above the direct gap, so the index there is the real part of a complex one, which we haven't tested and which can change fast with the wavelength. The mean index rises by 0.1267 from 656 to 486 nm, for an Abbe number of 19.0, which doesn't count, since the crystal absorbs at or near those wavelengths.", "Sunlight (AM1.5G) offers 45.4 mA/cm² above the band gap of 1.06 eV, of which a film 500 nm thick on a mirror, with no reflection at its front, absorbs 35.3 by direct transitions. With only the radiative loss of a perfect absorber with that gap, a film's efficiency would be 24.6%.", "Spin–orbit coupling, which is left out, narrows the least direct gap by 0.06 eV, and may move the onsets by as much.", "The remaining notes are on the crystal's structure and ground state.", "The crystal's relaxation moved far from the starting structure.", "The crystal's relaxation began in space group P-1 with 12 atoms in the primitive cell, and ended within 0.03 Å of the higher symmetry of space group C2/m."]}, "run_times": {"this_property": ["HSE06 single point with band energies (12 atoms, 4×4×4 k-mesh, bands at 4 k-points): 33 s on 32 vCPUs (AMD EPYC).", "r²SCAN+rVV10 single point with independent-particle optics (12 atoms, 5×5×5 k-mesh, 119 bands, k·p interpolation between the k-points): 34 s on 16 vCPUs (AMD EPYC).", "r²SCAN+rVV10 single point with independent-particle optics (12 atoms, 5×5×5 k-mesh, 1 k-point for the optics, 19 empty bands): 18 s on 16 vCPUs (AMD EPYC).", "Together these used 31 vCPU-minutes."]}}